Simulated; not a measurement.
{"formula": "La3CTe", "space_group": "P2_1/m", "property": "relaxed structure and formation energy", "method": {"name": "r²SCAN+rVV10", "program": "dft", "known_error": "On compounds with a large volume per atom in our tests, it missed measured formation enthalpies by 0.06 eV per atom and volumes by 1.7% on average. Its competing phases and elements may have used any of our builds. Put on one zero, their energies agreed within 0.13 meV per atom in nine of ten, but about one magnetic run in fifty ended in another state."}, "notes": ["The values with spin–orbit coupling rest on a further run, with no atom moved and the spins started along c. All the others leave it out.", "The hull is built from a list of measured and predicted phases of these elements, in the same method. Most of those were relaxed by a learned potential and then loosely by DFT, which in a few left the potential's cell as it was.", "The states at the Fermi level are averaged over about 0.1 eV.", "A label such as La1 counts that element's sites, in the structure's order.", "Our list of phases has no other structure of this formula, so none was compared.", "r²SCAN+rVV10 can give a metal moments that are too large, or that the real one lacks, and can choose the wrong order."], "caution": "Some of these results are doubtful; see the notes after them.", "values": {"formation_energy_eV_per_atom": -0.825, "energy_above_hull_meV_per_atom": 51, "cohesive_energy_eV_per_atom": 5.4, "band_gap_eV": 0.0, "states_at_fermi_level_per_eV_per_atom": 0.51, "unenhanced_sommerfeld_coefficient_mJ_per_K2_per_mol_of_atoms": 1.21, "density_g_per_cm3": 6.18, "volume_Å3_per_atom": 29.88, "magnetic_order": "ferromagnetic", "kind_of_order_is_decided_in_this_method": false, "net_moment_μB_per_formula_unit": 0.81, "formation_energy_with_spin_orbit_eV_per_atom": -0.823, "band_gap_with_spin_orbit_eV": 0.0, "states_at_fermi_level_with_spin_orbit_per_eV_per_atom": 0.52, "dimensions_of_bonding": 3, "is_polar": false, "nearest_neighbours_Å": {"La–C": 2.5, "La–Te": 3.27}, "neighbours": {"La1": "3 C (1 at 2.63 and 2 at 2.78 Å), 2 Te at 3.31 Å and 7 La at 3.61 to 3.86 Å", "La2": "1 C at 2.50 Å, 2 Te at 3.38 Å and 8 La at 3.72 to 4.15 Å", "La3": "2 C at 2.66 Å (99° apart), 3 Te (1 at 3.27 and 2 at 3.34 Å) and 8 La at 3.63 to 4.04 Å", "C": "6 La at 2.50 to 2.78 Å", "Te": "7 La at 3.27 to 3.38 Å"}, "lowest_mixture_of_other_formulas": [{"formula": "La2C2Te", "space_group": "C2/m", "share_of_atoms": 0.5, "formation_energy_eV_per_atom": -1.01, "structure_is_from": "our own calculations"}, {"formula": "La2Te", "space_group": "I4/mmm", "share_of_atoms": 0.3, "formation_energy_eV_per_atom": -1.236, "structure_is_from": "Alexandria"}, {"formula": "La", "share_of_atoms": 0.2}], "energy_above_that_mixture_meV_per_atom": 51}, "structure": {"cell": {"a": 8.83, "b": 4.044, "c": 8.76, "beta": 107.18}, "sites": [["La", "2e", 0.0536, 0.25, 0.3533], ["La", "2e", 0.2305, 0.25, 0.9644], ["La", "2e", 0.6356, 0.25, 0.3283], ["C", "2e", 0.1673, 0.25, 0.6663], ["Te", "2e", 0.675, 0.25, 0.7113]], "relaxed_in": "r²SCAN+rVV10", "before_relaxation": {"source": "a calculated one from the Alexandria database", "space_group": "P2_1/m", "cell": {"a": 8.781, "b": 4.046, "c": 8.977, "beta": 110.34}, "sites": [["La", "2e", 0.039, 0.25, 0.3501], ["La", "2e", 0.2664, 0.25, 0.9494], ["La", "2e", 0.6201, 0.25, 0.3444], ["C", "2e", 0.1793, 0.25, 0.6571], ["Te", "2e", 0.7072, 0.25, 0.7377]]}}, "notes_on_the_results": {"notes": ["DFT reaches this structure both by itself and after a learned potential has taken the relaxation's first steps. No distortion of lower symmetry was looked for, except any that an order of spins or orbitals brings, so the crystal may be unstable against one.", "Through its 3 C and 2 Te, La1 shares edges with 9 La, and corners with 9 La (La–C/Te–La 90 to 176°). Through its 1 C and 2 Te, La2 shares edges with 2 La, and corners with 13 La (La–C/Te–La 73 to 171°). Through its 2 C and 3 Te, La3 shares edges with 9 La, and corners with 10 La (La–C/Te–La 92 to 176°).", "The formation energy is relative to double hcp La, graphite and trigonal Te.", "The magnetic order is undecided, since a rougher run with opposed spins, which are slight within the atomic spheres, ended near or below parallel spins and wasn't followed up."]}, "run_times": {"relaxation_and_ground_state": ["The learned potential PET-MAD, first guess at the structure, which DFT may not use (10 atoms): 12 s on 4 vCPUs (Intel Xeon).", "r²SCAN+rVV10 single point, 3 runs (10 atoms): from 19 s to 69 s (both of those: 36 k-points, spin-polarised) on 4 vCPUs (Intel Xeon), summing to 1.8 min.", "r²SCAN+rVV10 single point, 10 runs (10 atoms): from 19 s to 72 s (both of those: 112 k-points, spin-polarised, light settings) on 16 vCPUs, summing to 6.1 min.", "r²SCAN+rVV10 relaxation, 4 runs (10 atoms): from 13 s (63 k-points, spin-polarised, 4 steps) to 1.7 min (144 k-points, spin-polarised, 9 steps) on 16 vCPUs, summing to 3.6 min.", "r²SCAN+rVV10 single point with band energies (10 atoms, 288 k-points, bands at 226 k-points, spin-polarised): 1.8 min on 16 vCPUs (Intel Xeon).", "r²SCAN+rVV10 single point with density of states (10 atoms, 72 k-points, 576-point k-mesh for the density of states, spin-polarised): 42 s on 16 vCPUs (Intel Xeon).", "r²SCAN+rVV10+SOC single point with density of states (10 atoms, 72 k-points, 576-point k-mesh for the density of states): 3.1 min on 16 vCPUs (Intel Xeon).", "Together these used 4.2 vCPU-hours."]}}